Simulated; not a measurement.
{"formula": "BiInO2", "space_group": "P6_3/mmc", "property": "thermal expansion", "method": {"name": "harmonic phonons by finite displacements in r²SCAN", "program": "Our DFT code for the forces and phonopy 4.13 for the interpolation, with our own scripts for the force constants and sums", "known_error": "In our tests of r²SCAN, 11 of 136 crystals with a measured structure had an imaginary mode, and in 7 crystals whose lowest mode was at 20i to 73i cm⁻¹, VASP's lay within 9 cm⁻¹ of it."}, "notes": ["The electrons are smeared by 0.15 eV, which weakens any anomaly that comes from the Fermi surface.", "In a metal an imaginary mode can depend on the functional: in our test on a compound without moments, one of about 70i cm⁻¹ in r²SCAN was a real 75 in PBEsol.", "The k-points can move a metal's low modes far: in our tests a denser mesh raised one by half in one metal, and made a large imaginary one real in another.", "The vibrations are calculated without spin–orbit coupling, which can shift them with such heavy atoms."], "caution": "Some of these results are doubtful; see the notes after them.", "values": {"mean_linear_expansion_at_300_K_1e-6_per_K": null}, "structure": {"cell": {"a": 3.347, "c": 13.818}, "sites": [["Bi", "2c", "1/3", "2/3", 0.25], ["In", "2a", 0, 0, 0], ["O", "4f", "1/3", "2/3", 0.0779]], "relaxed_in": "r²SCAN", "starting_structure": "a calculated one from the Alexandria database"}, "ground_state": {"method": "r²SCAN", "program": "our DFT code", "energy_above_hull_meV_per_atom": 67, "magnetic_order": "none"}, "notes_on_the_results": {"notes": ["No expansion was calculated, since the quasi-harmonic approximation needs every phonon to be real.", "The imaginary modes weren't calculated again with more k-points, although too few can make one where the bands are steep.", "There are imaginary modes at 2 of the 8 wavevectors that were calculated. The lowest calculated mode is 50i cm⁻¹ at M. It has 100% of its kinetic energy on Bi, and moves the atoms mostly perpendicular to c. Bi moves furthest. So the crystal, as calculated, would distort at 0 K, unless zero-point motion prevents it. Heat can make such a structure stable, which harmonic phonons can't show.", "The remaining notes are on the crystal's structure and ground state.", "Spin–orbit coupling takes the ground state's density of states at the Fermi level from 0.13 to 0.16 per eV per atom."]}, "run_times": {"this_property": ["Our DFT code, r²SCAN single point (8 atoms, 1,024 k-points): 14 s on 4 vCPUs (AMD EPYC).", "Our DFT code, r²SCAN single point, 8 runs: from 25 s (8 atoms, 1,024 k-points) to 55 s (16 atoms, 512 k-points) on 16 vCPUs, summing to 4.5 min.", "Our DFT code, r²SCAN single point, 26 runs: from 40 s (16 atoms, 512 k-points) to 2.6 min (32 atoms, 256 k-points) on 16 vCPUs (AMD EPYC), summing to 41 min.", "phonopy, phonon spectrum and thermal properties from given force constants (8 atoms): 2 s on 4 vCPUs (Intel Xeon).", "phonopy, phonon density of states from given force constants (8 atoms): 2 s on 4 vCPUs (Intel Xeon).", "Together these used 12 vCPU-hours."]}}